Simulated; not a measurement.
{"formula": "CsCuCdF6", "space_group": "Imma", "property": "effective masses", "method": {"name": "r²SCAN without spin–orbit coupling or phonons, as the bare bands' conductivity masses, averaged over each edge's carriers at 300 K", "program": "The DFT code and BoltzTraP2 26.3.1", "known_error": "We have no test on magnets, whose masses depend strongly on the functional."}, "notes": ["A carrier's mass is the harmonic mean over directions.", "The distance to the next band is the least at one k-point, among the states within 0.1 eV of the edge.", "The moments are held in their order, which a real crystal may have lost at 300 K. Another order, even of nearly the same energy, can halve or double a heavy mass.", "Coordinates of k are in the reciprocal axes of the conventional cell.", "The remaining notes are on the crystal's structure and ground state.", "r²SCAN can choose the wrong magnetic order, or give one to a crystal that really has none."], "caution": "Some of these results are doubtful; see the notes after them.", "values": {"electron_mass_mₑ": 2.8, "electron_masses_by_direction_mₑ": {"along a": 0.98, "along c": 41, "along b": 42}, "electron_density_of_states_mass_mₑ": 8.4, "effective_density_of_conduction_states_at_300_K_per_cm3": 6.1e+20, "conduction_bottom_at": "near k = (0.55, 0, 0.07)", "distance_to_the_next_conduction_band_of_its_spin_eV": 0.38, "hole_mass_mₑ": 2.3, "hole_masses_by_direction_mₑ": {"along b": 1.3, "along c": 2.8, "along a": 5.2}, "hole_density_of_states_mass_mₑ": 4.7, "effective_density_of_valence_states_at_300_K_per_cm3": 2.6e+20, "valence_top_at": "Γ", "distance_to_the_next_valence_band_of_its_spin_eV": 0.41}, "structure": {"cell": {"a": 7.484, "b": 7.66, "c": 10.278}, "sites": [["Cs", "4e", 0, 0.25, 0.6037], ["Cu", "4c", 0.25, 0.25, 0.25], ["Cd", "4a", 0, 0, 0], ["F", "4e", 0, 0.25, 0.2606], ["F", "4e", 0, 0.25, 0.9001], ["F", "16j", 0.2405, 0.0769, 0.1208]], "relaxed_in": "r²SCAN", "starting_structure": "a calculated one from the Alexandria database"}, "ground_state": {"method": "r²SCAN", "program": "dft", "energy_above_hull_meV_per_atom": 0, "magnetic_order": "antiferromagnetic"}, "notes_on_the_results": {"notes": ["The conduction band comes within 0.02 eV of its bottom at the zone-boundary point k = (0.5, 0, 0.5) too.", "The valence band comes within 0.02 eV of its top at the zone-boundary point k = (0.5, 0, 0.5) too.", "The gap of these bands, 1.29 eV, is well under HSE06's, 3.10, but HSE06 can overstate the gaps of such compounds, so either may be the nearer.", "The remaining notes are on the crystal's structure and ground state.", "Without a U, the gap in r²SCAN of a compound with moments on an open d shell can be several times too narrow."]}, "run_times": {"this_property": ["r²SCAN single point with band energies, 6 runs (18 atoms, 5×5×5 k-mesh, spin-polarised): from 17 s (bands at 1 k-point) to 85 s (bands at 280 k-points) on 16 vCPUs, summing to 5.7 min.", "BoltzTraP2, band interpolation and Boltzmann transport (18 atoms, 8 bands, 564 irreducible k-points): 7 s on 4 vCPUs (AMD EPYC).", "Together these used 92 vCPU-minutes."]}}